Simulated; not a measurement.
{"formula": "Nb2RhIr", "space_group": "P4/mmm", "property": "Mössbauer parameters", "of": {"nucleus": "193Ir"}, "method": {"name": "r²SCAN", "program": "dft", "known_error": "These runs use's own PAW data, which differ from the ground state's."}, "notes": ["Spin–orbit coupling is left out, which can move the gradients at and beside Ir. In our tests it moved some heavy elements' by next to nothing, and Bi's in Bi₂Se₃ by over half."], "values": {"sites": {"Ir": {"isomer_shift_mm_per_s": 1.4, "quadrupole_splitting_mm_per_s": 0.94, "Vzz_1e21_V_per_m2": 6.08, "asymmetry": 0, "Vzz_axis": "along c"}}}, "structure": {"cell": {"a": 4.04, "c": 3.857}, "sites": [["Nb", "2e", 0, 0.5, 0.5], ["Rh", "1a", 0, 0, 0], ["Ir", "1c", 0.5, 0.5, 0]], "relaxed_in": "r²SCAN", "starting_structure": "a calculated one from the Alexandria database"}, "ground_state": {"method": "r²SCAN", "program": "dft", "energy_above_hull_meV_per_atom": 26, "magnetic_order": "none"}, "notes_on_the_results": {"notes": ["The parameters are for atoms at rest. Velocities are for the γ ray of 73 keV. The splitting has the sign of eQVzz, for the ground level's tabulated quadrupole moment Q of +751 mb (Stone, IAEA, INDC(NDS)-0833, 2021).", "By Löwdin's projections in the DFT code, Ir's d orbitals hold 7.91 electrons, and dxy + dx²−y² − (dxz + dyz)/2 − dz² is +0.02, with z along the axis of Vzz. These counts move charge from anions to cations, so they compare only between sites with like neighbours, and to about 0.03 electron. A positive imbalance makes Vzz more positive, but uneven p orbitals, which aren't counted, often outweigh it.", "The isomer shift is against Ir metal, from the density at the nucleus by a straight line that is fitted to the measured shifts of 7 sites. So few sites make the known error itself unsure, and five of them are complex ions, which we calculated in salts of our own choice."]}, "run_times": {"this_property": ["r²SCAN single point with electric field gradients (4 atoms, 15,680 k-points): 70 s on 4 vCPUs (Intel Xeon).", "r²SCAN single point with electric field gradients on a coarser k-mesh as a check (4 atoms, 6,000 k-points): 50 s on 4 vCPUs (Intel Xeon).", "r²SCAN single point (4 atoms, 3,380 k-points): 15 s on 4 vCPUs (AMD EPYC).", "Together these used 9.0 vCPU-minutes."]}}